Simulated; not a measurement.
{"formula": "C7H9NO3", "space_group": "P2_12_12_1", "property": "relaxed structure and formation energy", "method": {"name": "r²SCAN+rVV10", "program": "dft", "known_error": "On molecular and organic crystals with hydrogen in our tests, none with a Hubbard U, it put 14 formation energies 0.1 eV per atom below their measured enthalpies, and made volumes 5% too small, on average. Its competing phases and elements may have used any of our builds. Put on one zero, their energies agreed within 0.13 meV per atom in nine of ten, but about one magnetic run in fifty ended in another state."}, "notes": ["The hull is built from a list of measured and predicted phases of these elements, in the same method. Most of those were relaxed by a learned potential and then loosely by DFT, which in a few left the potential's cell as it was.", "The formation energy leaves out zero-point energy, which matters with so much hydrogen.", "The cohesive energy is relative to free atoms, and not to free molecules.", "An organic compound can lie far above the hull and still keep, since its bonds change only over high barriers.", "The groups are judged by their atoms' distances, and leave out bonds to metals.", "A label such as C1 counts that element's sites, in the structure's order.", "The formation energy is relative to graphite, H₂ molecules, O₂ molecules and N₂ molecules.", "Our list of phases has no other structure of this formula, so none was compared.", "In a crystal of molecules, the gap in r²SCAN+rVV10 was typically 35 to 45% narrower than by G₀W₀ in our tests."], "values": {"formation_energy_eV_per_atom": -0.185, "energy_above_hull_meV_per_atom": 371, "cohesive_energy_eV_per_atom": 4.6, "band_gap_eV": 2.7, "gap_is_direct": false, "least_direct_gap_eV": 2.72, "density_g_per_cm3": 1.49, "volume_Å3_per_atom": 8.62, "magnetic_order": "none", "covalent_groups_of_non_metals_per_formula_unit": {"C7H9NO3": 1}, "dimensions_of_bonding": 0, "is_polar": false, "nearest_neighbours_Å": {"C–H": 1.08, "C–O": 1.22, "O–N": 1.23}, "neighbours": {"C1": "1 O at 1.22 Å and 2 C at 1.49 and 1.50 Å", "C2, C3 and C6": "2 H at 1.09 to 1.10 Å (107° apart) and 2 C at 1.50 to 1.53 Å (C–C–C 112 to 115°)", "C4": "1 H at 1.08 Å, 1 N at 1.45 Å and 2 C at 1.50 and 1.52 Å", "C5 and C7": "1 H at 1.08 Å and 3 C at 1.49 to 1.52 Å", "H1, H2, H3, H4, H5, H6, H7, H8 and H9": "1 C at 1.08 to 1.10 Å", "O1": "1 C at 1.22 Å", "O2 and O3": "1 N at 1.23 Å", "N": "2 O at 1.23 Å (124° apart) and 1 C at 1.45 Å"}, "lowest_mixture_of_other_formulas": [{"formula": "NH3·H2O", "space_group": "Pbca", "share_of_atoms": 0.35, "formation_energy_eV_per_atom": -0.675}, {"formula": "C", "share_of_atoms": 0.35}, {"formula": "H2O", "space_group": "R-3", "share_of_atoms": 0.3, "formation_energy_eV_per_atom": -1.067, "structure_is_from": "the Materials Project"}], "energy_above_that_mixture_meV_per_atom": 371}, "structure": {"cell": {"a": 5.399, "b": 9.701, "c": 13.161}, "sites": [["C", "4a", 0.0492, 0.1442, 0.0794], ["C", "4a", 0.0925, 0.998, 0.7164], ["C", "4a", 0.0926, 0.841, 0.7063], ["C", "4a", 0.0915, 0.0142, 0.5216], ["C", "4a", 0.1388, 0.0038, 0.0528], ["C", "4a", 0.1572, 0.2141, 0.171], ["C", "4a", 0.1825, 0.0693, 0.6214], ["H", "4a", 0.0341, 0.4279, 0.9839], ["H", "4a", 0.0102, 0.9423, 0.0087], ["H", "4a", 0.0515, 0.3077, 0.8465], ["H", "4a", 0.0476, 0.7962, 0.7799], ["H", "4a", 0.0184, 0.1983, 0.2312], ["H", "4a", 0.0934, 0.5346, 0.7648], ["H", "4a", 0.1625, 0.3247, 0.1557], ["H", "4a", 0.2054, 0.1803, 0.6238], ["H", "4a", 0.2135, 0.0297, 0.7792], ["O", "4a", 0.1245, 0.6939, 0.4671], ["O", "4a", 0.1326, 0.5912, 0.1144], ["O", "4a", 0.1809, 0.215, 0.4336], ["N", "4a", 0.0457, 0.1141, 0.4415]], "relaxed_in": "r²SCAN+rVV10", "before_relaxation": {"source": "a measured one from the Crystallography Open Database", "space_group": "P2_12_12_1", "cell": {"a": 5.499, "b": 9.839, "c": 13.503}, "sites": [["C", "4a", 0.0567, 0.1415, 0.0793], ["C", "4a", 0.0881, 0.9981, 0.7117], ["C", "4a", 0.0893, 0.8437, 0.7022], ["C", "4a", 0.0921, 0.013, 0.521], ["C", "4a", 0.1446, 0.0033, 0.0525], ["C", "4a", 0.1626, 0.21, 0.1693], ["C", "4a", 0.1754, 0.0693, 0.6186], ["H", "4a", 0.013, 0.4301, 0.9775], ["H", "4a", 0.0247, 0.9439, 0.0175], ["H", "4a", 0.0354, 0.3157, 0.8466], ["H", "4a", 0.0462, 0.8028, 0.7668], ["H", "4a", 0.0469, 0.1996, 0.225], ["H", "4a", 0.0792, 0.5288, 0.7731], ["H", "4a", 0.178, 0.3085, 0.1554], ["H", "4a", 0.192, 0.1704, 0.6226], ["H", "4a", 0.1939, 0.0248, 0.7678], ["O", "4a", 0.1114, 0.6918, 0.4668], ["O", "4a", 0.1258, 0.5891, 0.1138], ["O", "4a", 0.18, 0.2119, 0.4341], ["N", "4a", 0.0473, 0.1122, 0.4414]]}}, "measured": ["Measured at 120 K: a = 5.499 Å, b = 9.839 Å and c = 13.503 Å (Chemical Communications, 2006; COD 7101564). The relaxed volume is 5.7% smaller. In the measured cell, the relaxed fractional coordinates put every atom but H within 0.08 Å of its measured place, and every H within 0.20 Å. A measured place of H is often rough, above all where it was found with X-rays, which hardly see H and put it too near the atom that it is bonded to."], "notes_on_the_results": {"notes": ["DFT reaches this structure both by itself and after a learned potential has taken the relaxation's first steps. No distortion of lower symmetry was looked for, except any that an order of spins or orbitals brings, so the crystal may be unstable against one.", "Its volume ends 6% smaller than in the measured structure from which it began. The calculation leaves out thermal and zero-point expansion.", "The strongest bonds, judged by their lengths, form separate C₇H₉O₃N groups, and the shortest contact between those is H–H at 2.18 Å. Between atoms other than H it is C–O at 2.78 Å.", "No moments survive from a start with parallel spins.", "The band gap is indirect, from the zone-boundary point k = (0.5, 0, 0.5) to a point near k = (0.35, 0, 0). At their nearest, the two edges' k-points lie 0.30 Å⁻¹ apart. The least direct gap lies at a point near k = (0.4, 0, 0). Here k is in the reciprocal axes of the conventional cell."]}, "run_times": {"relaxation_and_ground_state": ["The learned potential PET-MAD, first guess at the structure, which DFT may not use (80 atoms): 67 s on 4 vCPUs (AMD EPYC).", "r²SCAN+rVV10 single point, 2 runs (80 atoms, 16 k-points, spin-polarised): 16 to 40 s each on 16 vCPUs.", "r²SCAN+rVV10 relaxation, 4 runs (80 atoms): from 19 s (8 k-points, 9 steps) to 62 s (16 k-points, 15 steps) on 16 vCPUs, summing to 2.7 min.", "r²SCAN+rVV10 single point with band energies, 3 runs (80 atoms, 16 k-points): from 13 s (bands at 10 k-points) to 40 s (bands at 44 k-points) on 16 vCPUs, summing to 68 s.", "Together these used 81 vCPU-minutes."]}}